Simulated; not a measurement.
{"formula": "WMo3Te2Se6", "space_group": "P-6m2", "property": "refractive index and optical absorption", "method": {"name": "r²SCAN+rVV10 by independent particles, moved to HSE06's gap, without excitons, local fields, phonons or spin–orbit coupling", "program": "dft", "known_error": "In our tests on 54 crystals with direct gaps over 1.2 eV, it missed the refractive index measured below the gap by 3% on average, while Abbe numbers were about a quarter too high, and absorption near the edge was often only half the measured."}, "notes": ["Local fields would lower the index and the absorption most for light polarised perpendicular to its layers. In our tests on four layered semiconductors, that index less the one within the layers was 0.2 to 0.6 too high, so a large birefringence may be half the real one, and a small one many times too small or of the wrong sign. If p, d or f levels of W and Te form a band edge, spin–orbit coupling mixes them, which can brighten a weak or forbidden transition, though not one that parity forbids, and can shrink the spread between polarisations.", "The remaining notes are on the crystal's structure and ground state.", "Without spin–orbit coupling, a narrow gap in r²SCAN+rVV10 of a compound of Sb, Te, Hg or Tl can be too wide as well as too narrow.", "With spin–orbit coupling a gap in r²SCAN+rVV10 is usually too narrow, so it needn't be nearer the real one than the gap without."], "caution": "Some of these results are doubtful; see the notes after them.", "values": {"refractive_index_at_long_wavelengths": 3.73, "electronic_permittivity": 13.9, "refractive_index_at_589_nm": 4.4, "refractive_index_at_589_nm_by_polarisation": {"across c": 4.74, "along c": 3.66}, "birefringence_at_long_wavelengths": 0.783, "birefringence_at_589_nm": 1.083, "abbe_number": null, "onset_of_direct_absorption_at_1_per_μm_eV": 1.39, "onset_above_band_gap_eV": 0.5, "onset_of_direct_absorption_at_10_per_μm_eV": 1.73, "direct_absorption_at_589_nm_per_μm": 16, "efficiency_of_an_ideal_solar_cell_0.5_μm_thick_by_direct_absorption_percent": 18.6}, "structure": {"cell": {"a": 3.362, "c": 26.747}, "sites": [["W", "1a", 0, 0, 0], ["Mo", "1b", 0, 0, 0.5], ["Mo", "2h", "1/3", "2/3", 0.2572], ["Te", "2h", "1/3", "2/3", 0.07], ["Se", "2g", 0, 0, 0.1959], ["Se", "2g", 0, 0, 0.3184], ["Se", "2h", "1/3", "2/3", 0.4387]], "relaxed_in": "r²SCAN+rVV10", "starting_structure": "a calculated one from the Alexandria database"}, "ground_state": {"method": "r²SCAN+rVV10", "program": "dft", "energy_above_hull_meV_per_atom": 44, "magnetic_order": "none"}, "notes_on_the_results": {"notes": ["Every transition is moved up by 0.27 eV, which makes the least direct gap 0.89 eV, as in HSE06. That is also its band gap.", "The transition across r²SCAN+rVV10's least direct gap, at K, is weak: its Kane energy 2|p|²/m is 0.02 eV, as a mean over polarisations (0.03 across c and 0.00 along c). That is summed over the 3 transitions within about 0.03 eV of the lowest. The first transition at that point whose mean Kane energy is 1 eV or more lies 0.77 eV higher.", "Direct absorption that is under 1 per μm, but can still matter in a thick piece, begins at the least direct gap of 0.89 eV.", "Some polarisation reaches 1 per μm at 1.38 eV, and at 1.80 eV all of them do, a spread of 0.43 eV. By axis, it is first reached at 1.38 eV across c and 1.80 eV along c.", "Up to 8 eV, the mean ε₂, smoothed by 0.1 eV, has peaks of 20 at 2.8 eV and 17 at 4.9 eV.", "Light of 589 nm lies above the direct gap, so the index there is the real part of a complex one, which we haven't tested and which can change fast with the wavelength. The mean index rises by 0.8684 from 656 to 486 nm, for an Abbe number of 3.9, which doesn't count, since the crystal absorbs at or near those wavelengths.", "Sunlight (AM1.5G) offers 52.1 mA/cm² above the band gap of 0.89 eV, of which a film 500 nm thick on a mirror, with no reflection at its front, absorbs 34.1. With only the radiative loss of a perfect absorber with that gap, a film's efficiency would be 18.6%.", "Spin–orbit coupling, which is left out, narrows the least direct gap by 0.31 eV, and may move the onsets by as much. A solar cell's efficiency could be far from this one.", "The onsets share the error of HSE06's gap. In our tests on 27 semiconductors to which it gave under 1 eV, HSE06 missed the measured gap by 0.2 eV on average.", "The remaining notes are on the crystal's structure and ground state.", "Another structure of this formula, one from the Materials Project in space group P-6m2 too but with its atoms arranged differently, lies 20 meV per atom below the crystal."]}, "run_times": {"this_property": ["HSE06 single point with band energies (12 atoms, 64 k-points, bands at 5 k-points): 45 s on 16 vCPUs (AMD EPYC).", "HSE06 single point (12 atoms, 64 k-points): 35 s on 16 vCPUs (AMD EPYC).", "r²SCAN+rVV10 single point with independent-particle optics (12 atoms, 242 k-points, 162 bands, k·p interpolation between the k-points): 93 s on 4 vCPUs (AMD EPYC).", "r²SCAN+rVV10 single point with independent-particle optics (12 atoms, 242 k-points, 1 k-point for the optics, 38 empty bands): 66 s on 4 vCPUs (AMD EPYC).", "Together these used 32 vCPU-minutes."]}}